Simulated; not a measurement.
{"property": "core-level binding energies and their shifts (XPS)", "surface": "hydroxylated anatase TiO₂(001), with 4.7 terminal OH per nm²", "species": "O (oxygen atom), adsorbed whole. It is bonded to 1 O and 3 Ti of the surface. Within the slab 1 Ti–O bond opened.", "structure_from": "r²SCAN+rVV10 in our DFT code relaxed it, after a search with a learned potential. It's the lowest structure found in which the adsorbate stays whole, and its reactions, which may lead lower, weren't searched for. In that functional it lies at -2.06 eV from the clean slab and the free adsorbate.", "series": ["Core levels after adsorption of single atoms on hydroxylated anatase TiO₂(001), with 4.7 terminal OH per nm², changing the element", "Core levels after adsorption of OHx on hydroxylated anatase TiO₂(001), with 4.7 terminal OH per nm², changing the number of H", "Core levels after adsorption of O on hydroxylated crystalline oxides, changing the oxide", "Core levels after adsorption of O on anatase TiO₂(001), changing how the surface is ended"], "slab": "The slab was cut from the bulk crystal, with 4 trilayers, of which the lowest 2 are held. Split water has opened every third row of its Ti–O–Ti bridges, at places that were sought with the learned potential PET-MAD and ranked in r²SCAN+rVV10. Its back has the same ending, which is held too. Here its cell has 12 H, 79 O and 36 Ti in all, on 1.28 nm², which makes 0.78 of the added species per nm². The spacing of the opened rows is this cell's, and the slab leaves out the real clean face's reconstruction. One OH in six gives no hydrogen bond.", "definition": "A binding energy is the energy that takes one electron out of that atom's core shell, with the other electrons relaxed and the nuclei held, as in the main line of an X-ray photoelectron spectrum (XPS). It counts from the clean face's vacuum level, with the substrate's own lines held where they are on the clean face, as spectra are aligned in practice. A measured spectrum counts from the sample's Fermi level, and so lies several eV lower, so it's the distances between the lines here, the substrate's included, that compare with one. A shift is this line less the other, so that a positive one is a higher binding energy. Its initial-state part is the change in the depth of the shell's Kohn–Sham level without a hole, and its final-state part is the rest, which is negative where the hole is better screened. Satellites, multiplets and vibrations are left out.", "method": "Plane-wave PAW DFT in VASP 6.6.1, in r²SCAN, HSE06 and PBEsol, all on that one structure, with a cutoff of 450 eV, real-space projectors, Gaussian smearing of 0.05 eV, a shifted 2×2 mesh, and the Coulomb kernel cut off across the vacuum. The PAW files are H, O and Ti_sv. Each energy is the difference of two self-consistent total energies, with and without the hole (ΔSCF). The hole is spherical and has no spin, and the rest of the core is frozen. The runs have no spin. The electron leaves the slab. Our own classical correction turns the thin slab, with a hole in every cell, into a thick solid with one hole. It treats the hole as a charge in a layered dielectric (after Komsa and Pasquarello, Phys. Rev. Lett. 110, 095505, 2013), whose permittivity is the slab's own answer to a field in r²SCAN. With a hole the bands' fillings are held, with few or no empty bands, so VASP's warnings of too few bands and of their order are expected. The energy is minimised until a step gains under 3 meV, or for at most 16 steps (twice, if those still gain over 30), in PBEsol from the ground state's orbitals, and then in each other functional from the last one's. That aims at the state which grows out of the ground state, though where the hole pulls an empty level down, electrons can drift into it. HSE06 took one point of that mesh, plus r²SCAN's change from there to the whole mesh. Charges are Bader's, from critic2, and count the hole's own. They're only a rough guide to a shift, since a hole makes its atom's basin swell, and the border between two atoms of one element moves easily. So a species' gain of Bader electrons overstates what the hole draws from the slab, most of all where its atom is bonded to the surface. A bond here is a distance within about 0.4 Å of the sum of two covalent radii.", "scale": "The calculation gives only differences, so each functional is made to match one measured line of each element, which no shift depends on: O 1s at 539.9 eV in H2O gas (as given by Ozaki et al., 2016); Ti 2p3/2 at 453.8 eV from the Fermi level in titanium (as given by the X-Ray Data Booklet), with HSE06 made to match r²SCAN on TiCl4 gas instead. ", "known_errors": "Our lab check was on OH, water and small molecules on oxides, half of them on TiO₂. r²SCAN missed 14 measured shifts between two lines of one element in one sample by 0.30 eV on average, or 11% of their mean size (HSE06 by 0.31 eV and PBEsol by 0.29 eV), and by 1.1 at most, and had the right sign in 14 of the 14 of 0.2 eV or more. It missed 4 distances between lines of unlike elements by 0.34 eV on average, or 0.16% (HSE06 by 0.26 eV and PBEsol by 0.53 eV), and by 0.5 at most. That met our own marks. A transition metal's own line in a compound is less sure: r²SCAN missed 6 measured shifts of Ti, Cr, Fe and Co between gases by 0.45 eV on average, or 18% (HSE06 by 0.30 eV). The scale of Ti is set in a metallic crystal, and carries over to other materials less well. On such scales r²SCAN's binding energies of gases were off from measurements by -0.1 to +0.1 eV for Sn, -1.2 to -0.3 eV for Ti, -1.1 to -0.3 eV for Cr, +0.3 to +0.4 eV for Fe and +0.2 to +0.9 eV for Co (at most 0.3%), and no other element was tested. A distance between such a line and another element's has that error too, and shifts between like compounds should be surer. On the molecules by which we chose the PAW files, r²SCAN's shifts differed on average from those of all-electron PySCF, whose whole core relaxes, by 0.03 eV for O (2%; 8 molecules; 0.05 eV in the final-state part alone) and 0.09 eV for Ti (3%; 3 molecules; 0.10 eV in the final-state part alone). In tests on a few insulators and semiconductors, a line moved by 0.03 eV on average and 0.16 at most with the holes twice as far apart, at the same coverage (21 holes, in PBEsol); by 0.03 eV on average and 0.10 at most with a thicker slab (9 holes, in PBEsol); by 0.01 eV on average and 0.08 at most with a finer k-mesh (15 holes, in PBEsol); by 0.03 eV on average and 0.13 at most with a cutoff of 600 eV and exact projectors (9 holes, in r²SCAN). Between our thin slabs of one compound, the distance of the substrate's own lines from each other varies by up to about 0.4 eV (0.7 in SrTiO₃). No shift of a surface species from a free molecule was checked against measurements, and such a one also has the error of the face's vacuum level. The lines are for this coverage, and include the field of the species in the other cells. In three PBEsol tests outside metals, a quarter of the coverage moved a line by 0.14 to 0.37 eV, or 14 to 27% of the species' change to the vacuum level. A line also depends on its structure: bonds 0.02 Å shorter moved one molecule's Hf 4f by 0.22 eV.", "substrate": {"about": "Its own lines are of a hole on one atom near the clean slab's middle, which is only 5 Å under its outermost atoms, moved by their initial-state shifts to the mean of that element's atoms there.", "binding_energy_eV": {"Ti 2p3/2": {"r²SCAN": 463.5, "HSE06": 463.84, "PBEsol": 463.03}, "O 1s": {"r²SCAN": 535.65, "HSE06": 535.76, "PBEsol": 535.69}}, "standard_deviation_of_those_atoms'_levels_in_r²SCAN_eV": {"Ti": 0.06, "O": 0.12}, "electronic_permittivity_in_the_slab's_middle_in_r²SCAN": 5.7, "change_of_the_vacuum_level_from_the_clean_face's_in_r²SCAN_eV": 0.04}, "lines": [{"line": "O 1s", "atom": "O1", "which_is": "O, bonded to O and 3 Ti of the surface", "atoms_like_it_with_itself": 1, "bond_lengths_ang": {"surface O": [1.47], "surface Ti": [2.04, 2.07, 2.13]}, "height_over_the_clean_face's_outermost_heavy_atom_ang": -1.9, "doubt": "Its energy was slow to settle, probably as electrons drifted into a level that the hole pulls down. So every functional's value may include some or all of that transfer, and a measured line may be split, or lie higher. ", "binding_energy_eV": {"r²SCAN": 538.38, "HSE06": 538.49, "PBEsol": 538.45}, "shifts": [{"from": "the substrate's own line", "eV": {"r²SCAN": 2.73, "HSE06": 2.74, "PBEsol": 2.76}, "initial-state_part_in_r²SCAN_eV": 2.22, "final-state_part_in_r²SCAN_eV": 0.51}, {"from": "free H2O's O bonded to 2 H", "eV": {"r²SCAN": -1.52, "HSE06": -1.41, "PBEsol": -1.45}, "initial-state_part_in_r²SCAN_eV": 2.92, "final-state_part_in_r²SCAN_eV": -4.44}], "in_r²SCAN": {"bader_charge_without_and_with_the_hole_e": [-0.67, -0.41], "species'_gain_of_bader_electrons_with_the_hole": 0.75, "correction_for_the_hole's_images_already_included_eV": 2.21}}, {"line": "Ti 2p3/2", "atom": "Ti2", "which_is": "surface Ti bonded to 6 O, and to O of the species", "atoms_like_it_with_itself": 1, "bond_lengths_ang": {"O": [1.93, 1.94, 1.97, 1.98, 2.03, 2.08], "species O": [2.13]}, "height_over_the_clean_face's_outermost_heavy_atom_ang": -3.9, "binding_energy_eV": {"r²SCAN": 463.43, "HSE06": 463.75, "PBEsol": 462.95}, "shifts": [{"from": "the substrate's own line", "eV": {"r²SCAN": -0.07, "HSE06": -0.09, "PBEsol": -0.08}, "initial-state_part_in_r²SCAN_eV": 0.07, "final-state_part_in_r²SCAN_eV": -0.14}], "in_r²SCAN": {"bader_charge_without_and_with_the_hole_e": [2.32, 2.1], "correction_for_the_hole's_images_already_included_eV": 2.13}}, {"line": "O 1s", "atom": "O3", "which_is": "surface O bonded to 2 Ti, and to O of the species", "atoms_like_it_with_itself": 1, "bond_lengths_ang": {"Ti": [2.08, 2.18], "species O": [1.47]}, "height_over_the_clean_face's_outermost_heavy_atom_ang": -2.0, "doubt": "Its energy was slow to settle, probably as electrons drifted into a level that the hole pulls down. So every functional's value may include some or all of that transfer, and a measured line may be split, or lie higher. ", "binding_energy_eV": {"r²SCAN": 537.81, "HSE06": 537.95, "PBEsol": 537.84}, "shifts": [{"from": "the substrate's own line", "eV": {"r²SCAN": 2.15, "HSE06": 2.2, "PBEsol": 2.15}, "initial-state_part_in_r²SCAN_eV": 1.74, "final-state_part_in_r²SCAN_eV": 0.41}], "in_r²SCAN": {"bader_charge_without_and_with_the_hole_e": [-0.58, -0.35], "correction_for_the_hole's_images_already_included_eV": 2.21}}, {"line": "Ti 2p3/2", "atom": "Ti4", "which_is": "surface Ti bonded to 5 O, and to O of the species", "atoms_like_it_with_itself": 1, "bond_lengths_ang": {"O": [1.78, 1.84, 1.9, 2.06, 2.18], "species O": [2.04]}, "height_over_the_clean_face's_outermost_heavy_atom_ang": -1.5, "binding_energy_eV": {"r²SCAN": 463.15, "HSE06": 463.37, "PBEsol": 462.73}, "shifts": [{"from": "the substrate's own line", "eV": {"r²SCAN": -0.35, "HSE06": -0.47, "PBEsol": -0.31}, "initial-state_part_in_r²SCAN_eV": -0.63, "final-state_part_in_r²SCAN_eV": 0.28}], "in_r²SCAN": {"bader_charge_without_and_with_the_hole_e": [2.27, 2.06], "correction_for_the_hole's_images_already_included_eV": 2.26}}, {"line": "Ti 2p3/2", "atom": "Ti5", "which_is": "surface Ti bonded to 4 O, and to O of the species", "atoms_like_it_with_itself": 1, "bond_lengths_ang": {"O": [1.76, 1.8, 1.91, 2.03], "species O": [2.07]}, "height_over_the_clean_face's_outermost_heavy_atom_ang": -1.4, "binding_energy_eV": {"r²SCAN": 463.11, "HSE06": 463.32, "PBEsol": 462.69}, "shifts": [{"from": "the substrate's own line", "eV": {"r²SCAN": -0.39, "HSE06": -0.52, "PBEsol": -0.34}, "initial-state_part_in_r²SCAN_eV": -0.8, "final-state_part_in_r²SCAN_eV": 0.41}], "in_r²SCAN": {"bader_charge_without_and_with_the_hole_e": [2.26, 2.07], "correction_for_the_hole's_images_already_included_eV": 2.27}}], "agreement_of_the_functionals": {"shifts_whose_sign_they_agree_on": 5, "shifts_whose_sign_they_disagree_on": 0, "other_shifts_within_0.1_eV_of_zero_in_one_or_more": 1, "their_mean_span": "0.09 eV, or 8% of the shifts' mean size"}, "clean_face's_top_atoms'_binding_energies_in_r²SCAN_eV": ["O bonded to H and Ti, 0.1 Å deep: 536.17", "O bonded to H and Ti, 0.1 Å deep: 536.97", "Ti bonded to 5 O, 1.7 Å deep: 463.21", "O bonded to 2 Ti, 0.9 Å deep: 535.73", "O bonded to 3 Ti, 1.9 Å deep: 535.79", "O bonded to 3 Ti, 3.5 Å deep: 535.63"], "structure": {"about": "In Å, with z along the outward normal. The atoms with lines are numbered, and the rest of the species and the slab's nearest atoms follow.", "cell_ang": [[11.325, 0.0, 0.0], [0.0, 11.325, 0.0], [0.0, 0.0, 22.0]], "atoms": ["O1 0.00 0.00 0.00", "Ti2 0.02 -0.73 -2.00", "O3 0.20 -1.45 -0.05", "Ti4 1.98 -0.29 0.41", "Ti5 -2.00 -0.23 0.49", "O -1.83 -1.17 1.96", "O 2.29 -1.28 1.86", "O -2.03 1.48 1.02", "O 1.98 1.44 1.03", "O 3.80 -0.34 -0.14", "O -3.83 -0.57 0.02", "O 1.91 -0.60 -1.63", "O 0.02 -2.61 -2.50", "O -1.89 -0.69 -1.49", "O -0.05 1.19 -2.46", "O 0.01 -0.70 -4.03", "H -1.82 -2.16 1.96", "H 2.09 -2.25 1.94", "O 0.00 3.01 -0.14", "Ti 0.02 1.19 -4.40", "Ti 3.78 -0.70 -2.06", "H 4.36 -1.31 2.08", "Ti -3.75 -0.73 -2.01", "Ti 0.01 -2.59 -4.50", "O 0.00 -4.63 -0.05", "Ti 1.90 3.04 0.22", "Ti -1.89 3.11 0.22", "O 1.85 -3.83 1.89"]}, "run_times": ["the ground state of a slab in VASP, in PBEsol and then r²SCAN, with its answer to a field (127 atoms): 1,560 s on 16 vCPUs (AMD EPYC).", "the ground state of a slab in VASP, in PBEsol and then r²SCAN and then HSE06 (127 atoms): 3,607 s on 16 vCPUs (AMD EPYC).", "a core hole of a slab in VASP, in PBEsol and then r²SCAN, 5 runs (127 atoms): 489 to 893 s each on 16 vCPUs (AMD EPYC, Intel Xeon).", "a core hole of a slab in VASP, in PBEsol and then r²SCAN and then HSE06, 5 runs (127 atoms): 1,886 to 2,485 s each on 16 vCPUs (AMD EPYC, Intel Xeon)."]}